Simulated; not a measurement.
{"formula": "Sr2LaTa3O11", "space_group": "Immm", "property": "band gap under pressure", "method": {"name": "r²SCAN, from cells of slightly less and more volume with the shape and atoms relaxed, at 0 K", "program": "dft", "known_error": "In our tests of r²SCAN on nine mostly stiff crystals without moments, the gap's dE/d ln V was on average 1.0 eV from the measured one and its dE/dP 7 meV per GPa, though a soft crystal's error per GPa can be many times that."}, "notes": ["The slopes leave out spin–orbit coupling, which can change them.", "The remaining notes are on the crystal's structure and ground state.", "In a wide-gap oxide of Ti, V, Nb, Ta, Mo or W, the gap in r²SCAN is typically 0 to 15% below the measured edge of absorption, by our tests."], "structure": {"cell": {"a": 3.956, "b": 5.705, "c": 21.598}, "sites": [["Sr", "4i", 0, 0, 0.2962], ["La", "2b", 0, 0.5, 0.5], ["Ta", "2d", 0.5, 0, 0.5], ["Ta", "4i", 0, 0, 0.1356], ["O", "2c", 0.5, 0.5, 0], ["O", "4j", 0.5, 0, 0.1207], ["O", "8l", 0, 0.2366, 0.0596], ["O", "8l", 0, 0.2376, 0.1948]], "relaxed_in": "r²SCAN", "starting_structure": "a calculated one from the Materials Project"}, "values": {"gap_slope_with_pressure_meV_per_GPa": 9.3, "gap_slope_with_log_volume_eV": -1.16, "least_direct_gap_slope_with_log_volume_eV": -1.42, "hydrostatic_bulk_modulus_GPa": 124}, "ground_state": {"method": "r²SCAN", "program": "dft", "energy_above_hull_meV_per_atom": 24, "band_gap_eV": 3.59, "band_gap_with_spin_orbit_eV": 3.51, "magnetic_order": "none"}, "notes_on_the_results": {"notes": ["With 2% less and more volume (steps of 0.02 in ln V), and the shape and atoms relaxed, the pressure changes by +2.51 and −2.45 GPa, which is a bulk modulus of 124 GPa. Each 1% of volume changes a by 0.13%, b by 0.30% and c by 0.57%.", "The r²SCAN gap changes by +20 meV when squeezed and by −26 meV when stretched, so dE/d ln V is −1.16 eV and dE/dP is 9.3 meV per GPa.", "The least direct gap changes by +25 meV when squeezed and by −32 meV when stretched, so its dE/d ln V is −1.42 eV and its dE/dP is 11.5 meV per GPa."]}, "run_times": {"this_property": ["r²SCAN relaxation in a fixed cell, 6 runs (17 atoms, 160 k-points): from 8 s (1 step) to 19 s (6 steps) on 16 vCPUs (AMD EPYC), summing to 88 s.", "r²SCAN single point with band energies, 3 runs (17 atoms, 40 k-points, bands at 40 k-points): 12 to 13 s each on 4 vCPUs (AMD EPYC), summing to 38 s.", "Together these used 26 vCPU-minutes."]}}